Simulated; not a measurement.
{"material": "amorphous Ge₄₂P₈Se₃₁Te₁₉", "nominal_atomic_percent": {"Ge": 42.0, "P": 8.0, "Se": 31.0, "Te": 19.0}, "how_its_cells_were_made": "A learned potential (a NEP) cooled 6 melts of about 100 atoms (starting temperature 1200 K) at 0.7 K/ps, under 0.3 GPa, and another, PET-MAD, annealed them. VASP, in r²SCAN+rVV10 without spin, then relaxed each glass's atoms and volume at 0 K. The melts were cooled under a load, which was chosen to bring six trial glasses near their measured densities. So fast a quench leaves more disorder than a real glass has, and the composition may really crystallise or unmix.", "cell": "Number 4 of 6. One cell's values scatter about the glass's.", "atoms_in_the_cell": {"Ge": 42, "P": 8, "Se": 31, "Te": 19}, "structure": {"method": "A learned potential's quench, last relaxed in r²SCAN+rVV10 by our DFT code.", "cubic_cell_side_angstrom": 14.144, "positions_angstrom": {"Ge": [[10.04, 6.8, 5.3], [0.49, 5.4, 7.45], [13.06, 2.0, 5.19], [2.92, 0.03, 9.56], [8.48, 2.38, 13.78], [0.73, 3.89, 10.9], [2.92, 9.89, 9.85], [10.59, 12.95, 4.85], [13.65, 4.88, 3.51], [0.19, 6.6, 13.41], [5.72, 8.46, 6.79], [6.9, 1.33, 12.23], [3.28, 0.39, 13.18], [6.04, 0.92, 2.17], [13.83, 9.6, 1.61], [1.28, 3.05, 0.22], [8.14, 4.87, 8.51], [4.88, 4.29, 0.02], [1.43, 4.88, 5.16], [3.65, 11.65, 6.34], [7.63, 6.03, 12.98], [6.47, 4.66, 5.3], [12.91, 13.94, 8.24], [11.84, 6.15, 8.72], [2.7, 9.0, 13.37], [1.86, 8.26, 3.34], [10.44, 3.82, 2.29], [4.68, 2.26, 12.67], [10.9, 11.84, 10.76], [13.44, 11.54, 8.1], [1.49, 12.9, 5.91], [13.78, 9.89, 12.02], [9.14, 12.81, 0.43], [12.56, 4.18, 11.92], [3.01, 1.69, 3.96], [7.18, 11.76, 3.84], [5.38, 11.13, 9.98], [8.07, 6.18, 2.46], [7.61, 11.93, 11.07], [5.74, 7.6, 10.51], [12.95, 0.78, 10.54], [10.01, 9.36, 2.92]], "P": [[0.96, 0.96, 13.26], [7.87, 13.62, 2.46], [10.19, 0.91, 0.2], [0.99, 1.49, 11.1], [9.15, 0.58, 3.82], [6.88, 3.0, 1.27], [10.51, 1.42, 2.29], [8.04, 3.86, 2.96]], "Se": [[13.61, 7.53, 7.92], [9.72, 6.96, 7.88], [8.1, 7.51, 11.24], [11.26, 2.43, 10.8], [5.89, 4.91, 11.94], [11.66, 6.27, 11.07], [12.67, 8.43, 13.89], [6.78, 9.41, 8.87], [3.66, 12.88, 11.56], [13.88, 11.29, 5.76], [6.57, 6.96, 0.81], [10.22, 7.14, 1.92], [12.72, 4.05, 7.95], [1.17, 11.66, 9.61], [1.65, 13.86, 3.71], [10.37, 9.25, 5.24], [7.48, 7.0, 4.62], [7.79, 10.02, 2.3], [2.68, 2.97, 5.92], [7.04, 13.23, 13.08], [9.46, 4.54, 13.42], [2.28, 4.48, 12.7], [2.12, 4.82, 9.17], [3.09, 6.37, 4.41], [11.58, 3.99, 4.56], [2.13, 7.27, 0.86], [8.37, 3.61, 6.44], [2.85, 3.22, 2.1], [1.5, 8.08, 11.46], [5.32, 1.31, 4.4], [0.82, 0.6, 7.3]], "Te": [[7.09, 1.55, 9.65], [9.21, 13.44, 9.54], [12.83, 0.64, 2.83], [13.18, 4.28, 0.87], [5.16, 9.4, 12.8], [4.16, 13.49, 1.22], [5.6, 5.91, 7.82], [3.02, 9.2, 7.2], [11.6, 11.2, 2.0], [12.62, 13.0, 12.29], [4.65, 11.01, 3.99], [9.42, 10.37, 12.26], [13.46, 7.47, 3.78], [4.41, 2.46, 9.97], [5.13, 13.08, 7.9], [8.25, 12.15, 6.1], [11.52, 10.06, 8.92], [11.02, 0.87, 6.73], [1.29, 11.16, 13.86]]}}, "density": {"method": "The volume that VASP's r²SCAN+rVV10 gave after the learned potential's quench.", "known_error": "It was about 4% under the measured density in 32 chalcogenide glasses and films.", "g_per_cm3": 4.8}, "thermal_conductivity": {"method": "Calculated by the harmonic theory of Allen and Feldman, in r²SCAN+rVV10 without spin, by our plane-wave PAW DFT code. That relaxed the cell's atoms again at its volume, to 0.003 eV/Å, and found its force constants by perturbation theory, at 300 eV and Γ. They were interpolated to 4×4×4 wavevectors, with the long-ranged forces of the Born charges. A mode's diffusivity sums its couplings to the others by the heat flux, and we gave that sum's delta function a Gaussian's standard deviation of 0.41 meV, which is four spacings of the lower half of the modes. The modes have Bose–Einstein statistics, and the structure is frozen at every temperature. Anharmonicity, the long free paths of sound waves, any electrons' heat and a film's interfaces are left out.", "known_error": "It usually reads low, and it failed its check on changes. For about 35 chalcogenide glasses and films at room temperature, it gave a median of about 0.75 of the measured value, and 0.6 to 1.15 for eight in ten. Most bulk selenides read about 0.7, as did Ge₂Sb₂Te₅, the best-measured film, while one laboratory's films and two Te-rich glasses mostly read high. It followed the changes among bulk Ge–Ga–Se glasses, but among like tellurides it did worse than assuming none. Other temperatures are unchecked, and many such glasses soften or crystallise below 600 K.", "at_300_k_w_per_m_k": 0.165, "along_x_y_and_z_at_300_k_w_per_m_k": [0.166, 0.159, 0.17], "by_temperature_w_per_m_k": {"100 K": 0.149, "150 K": 0.158, "200 K": 0.162, "250 K": 0.164, "300 K": 0.165, "400 K": 0.166, "500 K": 0.167, "600 K": 0.167}}, "dielectric_response": {"method": "Perturbation theory in r²SCAN+rVV10 by our DFT code, on one shifted k-point, with the ions' part from the harmonic modes at Γ. One soft mode can dominate that part in a cell.", "known_error": "These weren't checked against measurements, and defect levels in a quenched cell's gap can inflate them. In 99 chalcogenide cells the electronic constant was a median 6% above that of a method in VASP, and the static one 9%. In this cell, the program warned that the k-points may be too few for this response.", "electronic_dielectric_constant": 13.1, "static_dielectric_constant": 22.9, "mean_born_charges_e": {"Ge": 2.12, "P": -0.89, "Se": -1.92, "Te": -1.18}}, "run_times": ["r²SCAN+rVV10 relaxation, perturbation theory with a field and Allen–Feldman sums in our DFT code (100 atoms): 871 s on 16 vCPUs (AMD EPYC)."]}